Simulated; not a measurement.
{"formula": "BaZnMnTe3", "space_group": "Cmcm", "property": "electronic permittivity and Born charges", "method": {"name": "HSE06 perturbation theory, with the ions held, on the structure from r²SCAN+rVV10, in its magnetic order", "program": "dft", "known_error": "In our tests of HSE06 on 15 magnetic insulators, beside four in which it gave no value or didn't finish, the electronic permittivity was typically 6% from the measured one, and no crystal's mean error was much over 10%, except in two compounds of Eu, whose values were 20 and 51% too high."}, "notes": ["The indices and the reflectance, at normal incidence, hold well below the gap and above the vibrations, and the polarisability is by Clausius and Mossotti's relation. A single permittivity is a mean over directions, and the single index and the reflectance follow from the mean electronic permittivity. The principal indices are listed lowest first, and the birefringence is their spread.", "Tensors have x along a and y in the plane of a and b, and a Born tensor is that of the atom at its site's listed position, with a row for each direction of the field. An element's sites are numbered in the structure's order.", "The structure's stability wasn't tested in HSE06.", "The values leave out spin–orbit coupling.", "The remaining notes are on the crystal's structure and ground state.", "Without a U, the gap in r²SCAN+rVV10 of a compound with moments on an open d shell can be several times too narrow.", "r²SCAN+rVV10 can choose the wrong magnetic order, or give one to a crystal that really has none."], "caution": "Some of these results are doubtful; see the notes after them.", "values": {"electronic_permittivity": 7.64, "refractive_index": 2.76, "principal_refractive_indices": [2.659, 2.801, 2.831], "birefringence": 0.172, "reflectance_below_the_gap": 0.22, "electronic_polarisability_Å3_per_formula_unit": 29.5, "electronic_permittivity_tensor": [[7.85, 0, 0], [0, 7.07, 0], [0, 0, 8.02]], "born_charges_e": [{"site": "Ba", "mean": 2.96, "tensor": [[2.64, 0, 0], [0, 3.45, 0], [0, 0, 2.78]]}, {"site": "Zn", "mean": 1.88, "tensor": [[2.15, 0, 0], [0, 1.3, 0], [0, 0, 2.2]]}, {"site": "Mn", "mean": 2.57, "tensor": [[2.97, 0, 0], [0, 1.85, 0.21], [0, 0.23, 2.88]]}, {"site": "Te1", "mean": -2.54, "tensor": [[-2.96, 0, 0], [0, -2.32, 0], [0, 0, -2.35]]}, {"site": "Te2", "mean": -2.43, "tensor": [[-2.4, 0, 0], [0, -2.15, 0.03], [0, 0.01, -2.76]]}]}, "structure": {"cell": {"a": 4.37, "b": 14.768, "c": 11.13}, "sites": [["Ba", "4c", 0, 0.244, 0.25], ["Zn", "4c", 0, 0.534, 0.25], ["Mn", "4a", 0, 0, 0], ["Te", "4c", 0, 0.9295, 0.25], ["Te", "8f", 0, 0.3691, 0.5526]], "relaxed_in": "r²SCAN+rVV10", "starting_structure": "a calculated one from the Open Quantum Materials Database"}, "ground_state": {"method": "r²SCAN+rVV10", "program": "dft", "energy_above_hull_meV_per_atom": 61, "magnetic_order": "antiferromagnetic"}, "notes_on_the_results": {"notes": ["Those differ slightly, which adds to the error of any difference between the runs, and can by itself fail a check.", "The field's first k-mesh was too coarse, so HSE06's response is from a finer one.", "Where the gap without exact exchange is narrow or closed, as it is here, HSE06's electronic permittivity can be far off."]}, "run_times": {"this_property": ["HSE06 single point (12 atoms, 24 k-points, spin-polarised): 2.2 min on 16 vCPUs (Intel Xeon).", "HSE06 DFPT permittivity and Born charges with their ground state (12 atoms, 24 k-points, spin-polarised): 37 min on 32 vCPUs (Intel Xeon).", "PBEsol+U single point (12 atoms, 24 k-points, spin-polarised): 32 s on 4 vCPUs (Intel Xeon).", "PBEsol+U single point (12 atoms, 120 k-points, spin-polarised): 13 s on 16 vCPUs (Intel Xeon).", "PBEsol+U single point with band energies, 3 runs (12 atoms, 120 k-points, spin-polarised): from 21 s (bands at 22 k-points) to 25 s (bands at 17 k-points) on 16 vCPUs (Intel Xeon), summing to 71 s.", "HSE06 DFPT permittivity and Born charges with their ground state (12 atoms, 96 k-points, further k-points of its own for the field's response, spin-polarised): 40 min on 32 vCPUs (AMD EPYC).", "Together these used 42 vCPU-hours."]}}